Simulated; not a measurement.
{"fragment": "CH3", "formula": "CH3", "covered_by": "F*, 16 in the cell, or 10.2 a nm²", "face": "IrSi(011)", "about": "Part of a network of reactions for the thermal atomic layer deposition of IrSi on itself. The slab was cut from the crystal at rev-vdW-DF2's lattice (a = 5.556, b = 3.295, c = 6.265 Å), and is 7.4 Å thick, with its lowest 50% of atoms held and Si outermost. In rev-vdW-DF2 it had the lowest surface energy, by only 1 to 3%, of 38 endings of 9 low-index faces that aren't polar, each in its smallest cell, at chemical potentials midway between those of the film's equilibria with its two neighbouring solids. In rev-vdW-DF2's tests of this slab with Cl, CO and an adatom, a finer k-mesh than the energies' moved an energy of adsorption by up to 0.03 eV (1.6%), and more held layers by 0.07 eV (4.1%), where the percentages are of those energies' mean size.", "method": "Plane-wave PAW DFT in our DFT code. rev-vdW-DF2 made the structures and vibrations, from starts that learned potentials proposed, and r²SCAN+rVV10, optB88-vdW and RPBE are single points on those structures. optB88-vdW is close kin to rev-vdW-DF2, so their agreement shows little. RPBE has no dispersion, so it binds large fragments too weakly, to the slab and to each other. A star marks what is adsorbed. Energies are electronic, with no zero-point energy unless they say so. PET-MAD ran with D3 dispersion. The slab is Ir48Si48, with its lowest 48 atoms held, in a cell of 1.57 nm² by 22.5 Å, with a dipole correction. Its k-mesh is 2×2 shifted for structures and 2×2 shifted for energies, which are extrapolated from a Gaussian smearing of 0.2 eV. Each energy had a search for lower electronic states. rev-vdW-DF2's also tested for a magnet, and the other methods have spin only where it found one. In a bond or a structure the slab's atoms are marked (s) and the layer's (l), and z is from the slab's highest atom under the layer alone. Atoms count as bonded within 1.22 times the sum of their covalent radii plus 0.1 Å, and hollows of different stacking aren't told apart. Wavenumbers are with the slab held still, so by the reduced mass the stretch of a bond to one of its atoms is too low, by up to about half where that atom is much the lighter. The layer is held still too, so the stretch of a heavy atom's bond to one of its light atoms can be several times too low. The layer's copies are spectators, and whatever the equation names is added to them. Every structure has that same count, which stay whole on the slab but are arranged anew, and its energy is taken against the layer alone, as its own search arranged it, which needn't be the lowest way. What is added can squeeze the spectators into the rest of a small cell, which can cost more than on a wide face at this coverage. Only a metal atom that is added, bare or in a complex, may bond to spectators, and not if one of its ligands is their like. Any other bond to one counts as another species, and so as another step. Whether such a layer would form, or last at a process's temperature, isn't tested here.", "the_layer_alone_in_rev-vdW-DF2": {"copies_by_their_bonds": {"F to 1 Si": 14, "F to 1 Ir and 1 Si": 2}, "it_rebuilds_the_face": "It moves atoms of the slab by up to about 1.5 Å."}, "known_errors": ["Against 9 binding energies of H, O and small molecules on Ru, Rh and Ir, derived from measurements, the mean absolute error was 0.33 eV (29% of the mean size) in rev-vdW-DF2, 0.49 (43%) in r²SCAN+rVV10, 0.33 (29%) in optB88-vdW and 0.29 (25%) in RPBE. In rev-vdW-DF2, all of them were too strong. RPBE's error is mostly that of NH₃ and two alkanes, which it binds too weakly or not at all. In rev-vdW-DF2, 7 differences between them of over 0.2 eV (0.61 on average) were 25% off, and 100% had the right sign. So rev-vdW-DF2 missed our pass mark (0.2 eV and 25%, with differences under 50% off and 85% right in sign). Trends between faces are barely tested. No measured case had a halogen, a precursor or a large ligand, or was on Mo or a compound.", "That check is of clean faces. Among spectators only two values were checked, water's binding among O on Ru and CO's barrier to burning among O on Rh (with 0.44 of a layer, against the measured 0.5), and the mean absolute error was 0.18 eV (20% of the mean size) in rev-vdW-DF2, 0.33 (37%) in r²SCAN+rVV10, 0.18 (21%) in optB88-vdW and 0.27 (30%) in RPBE. These are too few for a pass.", "A lower arrangement may exist. A fragment that is no step's reactant has seldom had such a start.", "Of 161 random states and tops on covered faces, a search twice as long from another seed found one lower by over 0.1 eV for 29 (18%), by 1.12 eV at most, and only a higher one for 25. It found one for 1 of the 2 that had none.", "In 14 random cases with no spin in the narrower cells, VASP's r²SCAN+rVV10 gave the saddles' heights over their two ends within 0.008 eV of this program's on average (1.0% of their mean size), and 0.04 eV at worst."], "search": "The learned potential PET-MAD relaxed 120 starts, and then 160 changes to the lowest. Some were set aside, as one of the slab's atoms left its site (14 starts); a spectator rose out of contact with the slab (10 starts); it bonded to a spectator (2 starts). Another learned potential relaxed the lowest again. DFT relaxed 2 of the proposed structures.", "reaction": "CH3(g) → CH3*", "its_energy_eV": {"covered": {"rev-vdW-DF2": -1.39, "r²SCAN+rVV10": -1.33, "optB88-vdW": -1.31, "RPBE": -0.56, "range": "0.83 eV, 72% of their mean size (0.08 eV without RPBE)", "signs": "agree"}, "clean": {"rev-vdW-DF2": -2.7, "r²SCAN+rVV10": -2.71, "optB88-vdW": -2.66, "RPBE": -2.3}}, "rise_from_the_clean_face_eV": {"rev-vdW-DF2": 1.32, "r²SCAN+rVV10": 1.39, "optB88-vdW": 1.35, "RPBE": 1.74, "range": "0.42 eV, 29% of their mean size (0.07 eV without RPBE)", "signs": "agree"}, "in_rev-vdW-DF2": {"bonded": "C to 1 Ir", "bonded_on_the_clean_face": "C to 1 Si", "bonds_to_the_slab_Å": {"C1–Ir(s)": [2.21]}, "own_bonds_Å": {"C1–H2": 1.09, "C1–H3": 1.09, "C1–H4": 1.09}, "bader_charge_e": 0.01, "bader_charges_e": {"C1": -0.16, "H2": 0.1, "H3": 0.03, "H4": 0.04}, "work_function_eV": {"the_layer_alone": 7.03, "with_it": 6.88}, "wavenumbers_cm-1": "217 244 331 404 741 837 1198 1367 1433 2974 3073 3095", "to_the_nearest_spectators_Å": ["H2–F(l) 2.21", "H4–F(l) 2.37", "C1–F(l) 2.77"], "structure_Å": "C1 0.00 0.00 0.45; H2 -0.79 0.01 1.20; H3 0.63 0.90 0.50; H4 0.65 -0.87 0.58; Ir(s) -1.17 -0.12 -1.43; F(l) -2.97 0.33 1.43; F(l) 2.98 -0.46 0.43; F(l) -1.13 2.50 0.82"}, "doubts": ["Some of these results are doubtful; see the notes after them."], "notes_on_the_results": {"doubts": ["CH3*, with the layer, moves an atom of the slab by about 1.97 Å, so it doesn't simply lie on the face as that was cut.", "In rev-vdW-DF2 1 of 2 starts of CH3* didn't stay as they were. The lowest of those moved an atom of the surface by 2.1 Å, 0.40 eV below the given state, which may be short-lived."]}, "run_times": ["a search for a fragment's layers with the learned potential PET-MAD (120 atoms): 2,787 s on 16 vCPUs (AMD EPYC).", "anneals by molecular dynamics, and relaxations with a learned potential, and not DFT (112 atoms): 114 s on one shared H100.", "relaxations with a learned potential, and not DFT, 2 runs (112 to 116 atoms): 1 to 2 s each on one shared H100.", "rev-vdW-DF2 relaxation of a slab in our DFT code, 7 runs (112 to 116 atoms): 116 to 373 s each on 16 vCPUs (AMD EPYC, Intel Xeon).", "rev-vdW-DF2 single point on a slab in our DFT code, with a search for lower electronic states, 5 runs (112 to 116 atoms): 37 to 462 s each on 16 vCPUs (AMD EPYC).", "a search for a fragment's poses with the learned potential PET-MAD (100 atoms): 316 s on 16 vCPUs (AMD EPYC).", "a search for a fragment's poses among spectators with the learned potential PET-MAD (116 atoms): 1,845 s on 16 vCPUs (Intel Xeon).", "r²SCAN+rVV10 single point on a slab in our DFT code, with a search for lower electronic states, 3 runs (112 to 116 atoms): 233 to 480 s each on 16 vCPUs (AMD EPYC, Intel Xeon).", "optB88-vdW single point on a slab in our DFT code, with a search for lower electronic states, 3 runs (112 to 116 atoms): 49 to 72 s each on 16 vCPUs (AMD EPYC, Intel Xeon).", "RPBE single point on a slab in our DFT code, with a search for lower electronic states, 3 runs (112 to 116 atoms): 35 to 59 s each on 16 vCPUs (AMD EPYC, Intel Xeon).", "rev-vdW-DF2 force constants of an adsorbate by finite differences in our DFT code (116 atoms): 449 s on 16 vCPUs (AMD EPYC)."]}